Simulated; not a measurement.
{"formula": "Sr3RhTi2O9", "space_group": "P-3m1", "property": "electronic permittivity and Born charges", "method": {"name": "HSE06 perturbation theory, with the ions held, on the structure from r²SCAN", "program": "dft", "known_error": "In our tests of HSE06 on 15 magnetic insulators, beside four in which it gave no value or didn't finish, the electronic permittivity was typically 6% from the measured one, and no crystal's mean error was much over 10%, except in two compounds of Eu, whose values were 20 and 51% too high, but no tested crystal had a moment on a 4d or 5d metal."}, "notes": ["HSE06, or a U, can also open a gap in a crystal that is really a metal, and an insulator's response then doesn't apply to it.", "The remaining notes are on the crystal's structure and ground state.", "Without a U, r²SCAN can turn an insulating oxide or halide with moments into a metal.", "r²SCAN can give a metal moments that are too large, or that the real one lacks, and can choose the wrong order."], "caution": "Some of these results are doubtful; see the notes after them.", "values": {"electronic_permittivity": null, "refractive_index": null, "principal_refractive_indices": null, "birefringence": null, "reflectance_below_the_gap": null, "electronic_polarisability_Å3_per_formula_unit": null, "electronic_permittivity_tensor": null, "born_charges_e": null}, "structure": {"cell": {"a": 5.525, "c": 6.774}, "sites": [["Sr", "1a", 0, 0, 0], ["Sr", "2d", "1/3", "2/3", 0.3341], ["Rh", "1b", 0, 0, 0.5], ["Ti", "2d", "1/3", "2/3", 0.8336], ["O", "3e", 0.5, 0, 0], ["O", "6i", 0.1678, 0.8322, 0.6684]], "relaxed_in": "r²SCAN", "starting_structure": "a calculated one from the Alexandria database"}, "ground_state": {"method": "r²SCAN", "program": "dft", "energy_above_hull_meV_per_atom": 0, "magnetic_order": "ferromagnetic"}, "notes_on_the_results": {"notes": ["No permittivity is given. In HSE06 this magnet came out with no gap, or almost none. Its states weren't searched in that functional, so that needn't be the lowest.", "The crystal has no gap in r²SCAN, and a separate run found one of 0.47 eV in HSE06. That gap is from a start with the d or f orbitals filled another way, which ends 14 meV per atom below the usual start, with no atom moved. A run from such a start needn't keep the magnetic order.", "The remaining notes are on the crystal's structure and ground state.", "The Rh ions lie on a symmetry axis and, by a rough count from the net moment, may have their d level partly filled. Uniform strains that split it led to no clearly lower state, but no run started from a Jahn–Teller distortion that alternates from ion to ion. So r²SCAN could have missed a gap that needs such a distortion, or an order of the orbitals or charges.", "The ground state's Fermi level lies about 0.2 eV below a gap of about 1.8 eV, with 1 hole between them for every 15 atoms.", "The ground state leaves out spin–orbit coupling, which is strong on Rh, and can change or remove the moments, and with them the order and any gap."]}, "run_times": {"this_property": ["HSE06 single point (15 atoms, 4×4×4 k-mesh, spin-polarised): 2.2 min on 16 vCPUs (Intel Xeon)."]}}